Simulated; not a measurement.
{"material": "NiGe on CdZnTe₂(110)", "family": "semiconductors under one contact", "design": {"semiconductor": "CdZnTe2", "face": "(110)", "contact": "NiGe"}, "name": "NiGe on CdZnTe₂(110)", "semiconductor": "CdZnTe2", "semiconductor_face": "(110)", "contact": "NiGe", "contact_structure": "MnP type", "contact_space_group": "Pnma", "spin": "none, so any magnetic order is left out", "terminating_element": null, "segregated_element": null, "method": "Periodic cells of alternating semiconductor and contact, each with two interfaces and its own orientation of the contact, which takes the strain. The learned potential PET-MAD chose each cell's endings and arrangement. Our DFT code then relaxed all but the semiconductor's middle in r²SCAN (PAW, 480 eV). A barrier joins r²SCAN's Fermi level to the bulk's HSE06 band edges through the electrostatic potential in that middle, with spin–orbit coupling in the valence edge. It and the interface energy are means of the cell's two interfaces. The interface energy is against the bulk semiconductor and the strained contact, whose strain energy is the learned potential's, at the chemical potentials given, which are in the middle of any range that is left free, and against the pure element for any added atoms. That with no reservoir has each cell at the potentials that favour it least, of those that the two crystals allow with the difference between the two mixed elements held as given. A relaxation has settled once its forces are under 0.12 eV/Å and the next step promises under 0.03 eV, or once they are under 0.35 eV/Å and two steps have gained under 0.03 eV.", "check_against_measurements": {"summary": "The calculated electron barriers were compared with 84 published values, for cleanly laid metals and a few silicides on 16 semiconductors, and their difference between two semiconductors under one contact was 0.42 eV off (root mean square), or 0.38 eV without two partly finished cases. Diamond, SiC, GaN and ZnO were then set aside, as their barriers had been 0.6 to 1.2 eV off in separate checks of changing the contact, and on the other eleven it was 0.30 eV off, against 0.58 eV for predicting none, with barriers that were 0.16 eV too low on average, and nearly 0.4 eV on ZnS, ZnTe and CdTe. The difference between two contacts on one III–V crystal was worse than predicting none, and so was that between two nitrides or other such compounds on Si or Ge. On Ge, counting a later comparison, six of the seven contacts that were calculated under 0.35 eV measure 0.49 to 0.60. The ordered alloys, InAs, GaSb, AlSb, AlP, BP, BAs, BeTe, CdSe, the polar faces of CdS, compound contacts on any of these but Si and Ge, hole barriers, interface energies and the effect of changing the face are unchecked.", "properties": {"electron barrier": {"bar": "missed, with an error in a change of 0.42 eV, against a bar of 0.40 and 1.50 for predicting no change, once two partly finished cases are counted", "least_change_taken_as_resolved": "0.45 eV"}}, "failed": {"a barrier's change between two contacts on one III–V crystal": "an error in a change of 0.22 eV, against a bar of 0.40 and 0.17 for predicting no change", "a barrier's change between two nitrides or other such compounds on Si or Ge": "an error in a change of 0.36 eV, against a bar of 0.40 and 0.26 for predicting no change"}}, "notes": ["every interface is clean and at 0 K; the search lets the outer 3 to 4 Å of each crystal mix, which for a reactive metal can take up most or all of the contact, as that may be only 11 Å thick", "the search is short and can miss the lowest arrangement, and the barriers have no image lowering or band bending", "the k-mesh is shifted to leave out the zone's centre, so states at a band's very edge aren't sampled; a negative barrier means that the Fermi level lies in the band, and its size is rough", "VASP supplied the band edges' small steps from the k-mesh to the true extrema, and the spin–orbit shift", "the two mixed elements' chemical potentials differ as the energies of formation of CdTe and ZnTe do, or as nearly as the contact allows", "CdZnTe₂ is an ordered crystal, which stands for the alloy with equal parts", "a parent compound's calculated gap is 0.2 to 0.4 eV too narrow, so this crystal's is probably narrower than the real alloy's"], "electron_barrier_eV": 0.65, "hole_barrier_eV": 0.83, "hse06_band_gap_eV": 1.48, "interface_energy_J_per_m2": 1.11, "interface_energy_with_no_reservoir_J_per_m2": 1.23, "values_are": "means over the cells", "cells_without_a_result": 0, "barrier_standard_error_eV": 0.1, "barrier_standard_error_is": "from the 0.14 eV by which such a contact's cells usually scatter", "chemical_potentials_against_the_elements_eV": {"Cd": -0.56, "Zn": -0.56, "Te": -0.56, "Ni": -0.26, "Ge": -0.26}, "cells": [{"contact_face": "(101)", "contact_strains_percent": [6.1, -1.1], "area_angstrom2": 85.5, "formula": "Cd20Ge48Ni48Te39Zn19", "electron_barrier_eV": 0.57, "hole_barrier_eV": 0.91, "interface_energy_J_per_m2": 1.09, "k_mesh": [4, 2, 1], "largest_force_eV_per_angstrom": 0.084, "relaxation_settled": true, "thickest_mixed_layer_angstrom": 0.0, "contact_atoms": 96, "contact_atoms_over_3.6_angstrom_from_the_semiconductors": 66, "structure_from_the_learned_potential": {"lattice_angstrom": [[4.468, 6.376, 0.0], [-8.936, 6.376, 0.0], [-1.833, 0.697, 44.503]], "species": ["Ni", "Ge", "Ni", "Ni", "Ge", "Ge", "Ni", "Ni", "Ni", "Ge", "Ge", "Ge", "Ge", "Ge", "Ge", "Ni", "Ni", "Ni", "Ge", "Ge", "Ge", "Ni", "Ni", "Ni", "Cd", "Cd", "Te", "Te", "Cd", "Te", "Te", "Zn", "Te", "Zn", "Te", "Zn", "Te", "Cd", "Te", "Cd", "Cd", "Te", "Zn", "Te", "Zn", "Te", "Zn", "Te", "Te", "Cd", "Te", "Cd", "Te", "Cd", "Zn", "Te", "Zn", "Te", "Zn", "Te", "Te", "Cd", "Te", "Cd", "Te", "Cd", "Zn", "Te", "Zn", "Te", "Zn", "Te", "Te", "Cd", "Te", "Cd", "Te", "Cd", "Zn", "Te", "Zn", "Te", "Zn", "Te", "Te", "Cd", "Te", "Cd", "Te", "Cd", "Zn", "Zn", "Te", "Te", "Zn", "Te", "Te", "Cd", "Te", "Te", "Cd", "Zn", "Ni", "Ni", "Ge", "Ge", "Ni", "Ni", "Ni", "Ge", "Ni", "Ge", "Ge", "Ge", "Ge", "Ge", "Ge", "Ni", "Ni", "Ge", "Ni", "Ge", "Ni", "Ni", "Ge", "Ni", "Ni", "Ni", "Ni", "Ge", "Ge", "Ge", "Ni", "Ni", "Ni", "Ge", "Ge", "Ge", "Ge", "Ge", "Ge", "Ni", "Ni", "Ni", "Ge", "Ge", "Ge", "Ni", "Ni", "Ni", "Ni", "Ni", "Ni", "Ge", "Ge", "Ge", "Ni", "Ni", "Ni", "Ge", "Ge", "Ge", "Ge", "Ge", "Ge", "Ni", "Ni", "Ni", "Ge", "Ge", "Ge", "Ni", "Ni", "Ni"], "cartesian_positions_angstrom": [[-6.706, 8.487, -18.925], [-2.166, 2.264, -18.961], [-0.768, 4.233, -18.894], [-3.831, 6.408, -18.822], [-8.105, 6.534, -18.891], [-5.133, 4.416, -18.799], [-3.078, 10.539, -18.852], [-0.118, 8.409, -18.84], [2.897, 6.298, -18.826], [0.591, 6.14, -18.115], [-5.439, 10.425, -18.086], [-2.455, 8.304, -17.966], [-2.187, 5.424, -17.289], [0.843, 3.298, -17.256], [-5.138, 7.654, -17.116], [-1.557, 3.085, -16.86], [-7.52, 7.418, -16.814], [-4.515, 5.296, -16.675], [-6.925, 5.163, -16.677], [-3.885, 2.855, -16.657], [-0.925, 0.836, -16.576], [-0.806, 7.296, -16.593], [-3.801, 9.635, -16.536], [2.127, 5.276, -16.48], [-6.63, 8.688, -14.798], [-1.898, 9.023, -14.815], [0.065, 5.705, -14.782], [-4.984, 10.986, -14.626], [-1.888, 3.487, -14.346], [-4.441, 4.829, -14.186], [-2.072, 1.554, -12.292], [-4.539, 12.536, -12.324], [-6.818, 7.673, -12.215], [0.053, 6.643, -12.279], [-2.288, 7.919, -12.247], [-4.477, 6.425, -12.101], [0.036, 5.018, -10.132], [2.143, 3.151, -10.056], [-4.531, 11.204, -10.038], [-2.138, 3.233, -10.01], [-2.22, 9.609, -9.992], [-4.429, 4.89, -9.958], [-4.467, 6.393, -7.777], [-2.228, 7.838, -7.808], [-8.955, 6.352, -7.821], [-6.729, 7.82, -7.82], [0.012, 6.381, -7.818], [2.246, 7.848, -7.819], [-4.468, 4.912, -5.585], [-2.234, 9.564, -5.585], [-4.468, 11.288, -5.585], [2.234, 3.188, -5.585], [0.0, 4.912, -5.585], [-2.234, 3.188, -5.585], [-4.468, 6.376, -3.351], [-2.234, 7.841, -3.351], [-8.936, 6.376, -3.351], [-6.702, 7.841, -3.351], [0.0, 6.376, -3.351], [2.234, 7.841, -3.351], [-4.468, 4.912, -1.117], [-2.234, 9.564, -1.117], [-4.468, 11.288, -1.117], [2.234, 3.188, -1.117], [0.0, 4.912, -1.117], [-2.234, 3.188, -1.117], [-4.468, 6.376, 1.117], [-2.234, 7.841, 1.117], [-8.936, 6.376, 1.117], [-6.702, 7.841, 1.117], [0.0, 6.376, 1.117], [2.234, 7.841, 1.117], [-4.468, 4.912, 3.351], [-2.234, 9.564, 3.351], [-4.468, 11.288, 3.351], [2.234, 3.188, 3.351], [0.0, 4.912, 3.351], [-2.234, 3.188, 3.351], [-4.468, 6.376, 5.585], [-2.234, 7.841, 5.585], [-8.936, 6.376, 5.585], [-6.702, 7.841, 5.585], [0.0, 6.376, 5.585], [2.234, 7.841, 5.585], [-4.497, 4.875, 7.751], [-2.25, 9.546, 7.81], [-4.481, 11.245, 7.821], [2.219, 3.123, 7.889], [0.051, 4.943, 7.832], [-2.184, 3.253, 7.748], [0.003, 6.562, 9.934], [-4.6, 6.321, 9.964], [-2.368, 7.772, 9.996], [2.344, 7.854, 9.951], [-4.469, 12.643, 10.055], [-6.771, 7.843, 10.24], [-4.618, 4.457, 11.821], [-1.886, 3.34, 12.005], [-0.003, 5.554, 12.379], [-4.761, 11.267, 12.527], [-2.138, 8.796, 12.616], [-6.524, 8.838, 12.699], [1.857, 4.682, 14.049], [-4.288, 9.152, 14.142], [0.371, 2.704, 14.196], [-5.518, 7.087, 14.199], [-1.205, 6.832, 14.225], [-7.918, 6.72, 14.228], [-4.996, 4.798, 14.297], [-2.598, 4.897, 14.372], [-1.951, 2.599, 14.488], [0.149, 8.768, 14.782], [3.093, 6.696, 14.882], [-2.824, 10.917, 14.976], [-2.623, 8.096, 15.601], [0.42, 5.922, 15.7], [-5.644, 10.23, 15.753], [0.956, 3.666, 16.385], [-4.933, 7.961, 16.414], [-7.349, 7.671, 16.35], [-1.933, 5.835, 16.497], [-4.375, 5.601, 16.467], [-1.188, 9.991, 16.48], [-4.267, 12.125, 16.51], [-1.425, 3.45, 16.599], [1.666, 7.874, 16.541], [-0.157, 1.921, 17.985], [-3.222, 4.123, 18.024], [-6.182, 6.233, 17.981], [2.907, 6.396, 18.009], [-0.093, 8.525, 18.009], [-3.03, 10.652, 17.986], [0.505, 6.159, 18.045], [-2.503, 8.302, 17.973], [-5.45, 10.41, 18.056], [1.15, 3.897, 18.727], [-1.837, 6.061, 18.79], [-4.816, 8.156, 18.743], [-1.593, 3.153, 19.542], [-4.594, 5.313, 19.581], [-7.541, 7.413, 19.569], [3.505, 7.273, 20.226], [0.52, 9.388, 20.225], [-2.453, 11.523, 20.225], [1.101, 7.033, 20.276], [-1.883, 9.166, 20.237], [-4.853, 11.291, 20.266], [-0.238, 5.102, 20.305], [-3.235, 7.261, 20.325], [-6.192, 9.361, 20.315], [2.313, 5.563, 21.801], [-0.689, 7.693, 21.798], [-3.652, 9.808, 21.798], [0.96, 3.642, 21.846], [-2.028, 5.758, 21.844], [-5.0, 7.902, 21.892], [-1.444, 3.404, 21.87], [-4.432, 5.55, 21.909], [-7.395, 7.668, 21.886], [-0.794, 1.132, 22.546], [-3.799, 3.275, 22.548], [-6.781, 5.389, 22.546], [0.907, 6.76, 23.356], [-2.082, 8.882, 23.356], [-5.032, 11.019, 23.352], [1.566, 4.522, 24.07], [-1.426, 6.625, 24.065], [-4.395, 8.784, 24.156], [-0.838, 4.263, 24.108], [-3.862, 6.418, 24.168], [-6.788, 8.531, 24.114], [-2.196, 2.322, 24.082], [-5.215, 4.47, 24.116], [-8.141, 6.586, 24.118]]}, "structure_relaxed_in_r2scan": {"lattice_angstrom": [[4.468, 6.376, 0.0], [-8.936, 6.376, 0.0], [-1.906, 0.579, 44.515]], "species": ["Ni", "Ge", "Ni", "Ni", "Ge", "Ge", "Ni", "Ni", "Ni", "Ge", "Ge", "Ge", "Ge", "Ge", "Ge", "Ni", "Ni", "Ni", "Ge", "Ge", "Ge", "Ni", "Ni", "Ni", "Cd", "Cd", "Te", "Te", "Cd", "Te", "Te", "Zn", "Te", "Zn", "Te", "Zn", "Te", "Cd", "Te", "Cd", "Cd", "Te", "Zn", "Te", "Zn", "Te", "Zn", "Te", "Te", "Cd", "Te", "Cd", "Te", "Cd", "Zn", "Te", "Zn", "Te", "Zn", "Te", "Te", "Cd", "Te", "Cd", "Te", "Cd", "Zn", "Te", "Zn", "Te", "Zn", "Te", "Te", "Cd", "Te", "Cd", "Te", "Cd", "Zn", "Te", "Zn", "Te", "Zn", "Te", "Te", "Cd", "Te", "Cd", "Te", "Cd", "Zn", "Zn", "Te", "Te", "Zn", "Te", "Te", "Cd", "Te", "Te", "Cd", "Zn", "Ni", "Ni", "Ge", "Ge", "Ni", "Ni", "Ni", "Ge", "Ni", "Ge", "Ge", "Ge", "Ge", "Ge", "Ge", "Ni", "Ni", "Ge", "Ni", "Ge", "Ni", "Ni", "Ge", "Ni", "Ni", "Ni", "Ni", "Ge", "Ge", "Ge", "Ni", "Ni", "Ni", "Ge", "Ge", "Ge", "Ge", "Ge", "Ge", "Ni", "Ni", "Ni", "Ge", "Ge", "Ge", "Ni", "Ni", "Ni", "Ni", "Ni", "Ni", "Ge", "Ge", "Ge", "Ni", "Ni", "Ni", "Ge", "Ge", "Ge", "Ge", "Ge", "Ge", "Ni", "Ni", "Ni", "Ge", "Ge", "Ge", "Ni", "Ni", "Ni"], "cartesian_positions_angstrom": [[-6.734, 8.445, -18.968], [-2.173, 2.249, -18.931], [-0.766, 4.212, -18.9], [-3.835, 6.404, -18.843], [-8.13, 6.532, -18.853], [-5.126, 4.408, -18.786], [-3.076, 10.547, -18.878], [-0.117, 8.4, -18.876], [2.87, 6.279, -18.862], [0.568, 6.138, -18.097], [-5.451, 10.391, -18.06], [-2.474, 8.297, -17.949], [-2.176, 5.459, -17.288], [0.898, 3.309, -17.276], [-5.171, 7.655, -17.107], [-1.533, 3.106, -16.85], [-7.546, 7.448, -16.79], [-4.502, 5.291, -16.675], [-6.916, 5.184, -16.714], [-3.886, 2.863, -16.671], [-0.954, 0.833, -16.606], [-0.798, 7.326, -16.606], [-3.79, 9.663, -16.544], [2.139, 5.291, -16.484], [-6.619, 8.64, -14.759], [-1.875, 9.005, -14.844], [0.057, 5.698, -14.859], [-4.98, 10.972, -14.648], [-1.952, 3.499, -14.347], [-4.461, 4.862, -14.156], [-2.091, 1.522, -12.32], [-4.523, 12.532, -12.353], [-6.811, 7.674, -12.162], [0.023, 6.624, -12.297], [-2.282, 7.93, -12.24], [-4.465, 6.435, -12.085], [0.025, 5.008, -10.129], [2.145, 3.163, -10.044], [-4.526, 11.21, -10.037], [-2.149, 3.21, -10.043], [-2.213, 9.619, -10.006], [-4.417, 4.892, -9.94], [-4.461, 6.398, -7.776], [-2.226, 7.847, -7.807], [-8.952, 6.355, -7.829], [-6.724, 7.824, -7.809], [0.008, 6.385, -7.826], [2.248, 7.849, -7.822], [-4.468, 4.912, -5.585], [-2.234, 9.564, -5.585], [-4.468, 11.288, -5.585], [2.234, 3.188, -5.585], [0.0, 4.912, -5.585], [-2.234, 3.188, -5.585], [-4.468, 6.376, -3.351], [-2.234, 7.841, -3.351], [-8.936, 6.376, -3.351], [-6.702, 7.841, -3.351], [0.0, 6.376, -3.351], [2.234, 7.841, -3.351], [-4.468, 4.912, -1.117], [-2.234, 9.564, -1.117], [-4.468, 11.288, -1.117], [2.234, 3.188, -1.117], [0.0, 4.912, -1.117], [-2.234, 3.188, -1.117], [-4.468, 6.376, 1.117], [-2.234, 7.841, 1.117], [-8.936, 6.376, 1.117], [-6.702, 7.841, 1.117], [0.0, 6.376, 1.117], [2.234, 7.841, 1.117], [-4.468, 4.912, 3.351], [-2.234, 9.564, 3.351], [-4.468, 11.288, 3.351], [2.234, 3.188, 3.351], [0.0, 4.912, 3.351], [-2.234, 3.188, 3.351], [-4.468, 6.376, 5.585], [-2.234, 7.841, 5.585], [-8.936, 6.376, 5.585], [-6.702, 7.841, 5.585], [0.0, 6.376, 5.585], [2.234, 7.841, 5.585], [-4.51, 4.876, 7.745], [-2.26, 9.548, 7.819], [-4.482, 11.256, 7.818], [2.222, 3.122, 7.898], [0.044, 4.932, 7.817], [-2.206, 3.251, 7.766], [-0.013, 6.568, 9.916], [-4.651, 6.291, 9.998], [-2.405, 7.721, 9.938], [2.333, 7.843, 9.95], [-4.453, 12.666, 10.063], [-6.77, 7.886, 10.256], [-4.697, 4.393, 11.799], [-1.958, 3.362, 11.996], [-0.016, 5.567, 12.388], [-4.713, 11.336, 12.549], [-2.187, 8.657, 12.584], [-6.463, 8.853, 12.745], [1.863, 4.72, 14.026], [-4.269, 9.177, 14.128], [0.414, 2.766, 14.216], [-5.475, 7.099, 14.223], [-1.174, 6.84, 14.237], [-7.935, 6.774, 14.219], [-4.942, 4.824, 14.306], [-2.568, 4.946, 14.405], [-1.901, 2.637, 14.489], [0.182, 8.81, 14.825], [3.116, 6.719, 14.896], [-2.8, 10.96, 14.944], [-2.58, 8.172, 15.567], [0.484, 6.008, 15.678], [-5.587, 10.286, 15.724], [1.03, 3.738, 16.422], [-4.893, 8.036, 16.45], [-7.309, 7.724, 16.343], [-1.912, 5.912, 16.534], [-4.348, 5.668, 16.454], [-1.166, 10.049, 16.492], [-4.222, 12.193, 16.525], [-1.346, 3.539, 16.566], [1.765, 7.954, 16.574], [-0.186, 1.93, 17.969], [-3.2, 4.108, 17.99], [-6.187, 6.222, 17.949], [2.923, 6.396, 18.055], [-0.077, 8.527, 18.012], [-3.029, 10.666, 18.028], [0.525, 6.158, 18.008], [-2.487, 8.317, 17.937], [-5.439, 10.416, 18.028], [1.153, 3.887, 18.773], [-1.83, 6.06, 18.824], [-4.822, 8.153, 18.783], [-1.568, 3.18, 19.514], [-4.568, 5.346, 19.538], [-7.516, 7.454, 19.522], [3.534, 7.286, 20.289], [0.539, 9.412, 20.254], [-2.432, 11.554, 20.283], [1.129, 7.056, 20.251], [-1.864, 9.196, 20.215], [-4.832, 11.312, 20.25], [-0.216, 5.14, 20.333], [-3.204, 7.292, 20.342], [-6.166, 9.396, 20.349], [2.261, 5.492, 21.793], [-0.746, 7.607, 21.769], [-3.702, 9.735, 21.789], [0.918, 3.574, 21.876], [-2.076, 5.69, 21.882], [-5.042, 7.833, 21.918], [-1.494, 3.342, 21.836], [-4.472, 5.482, 21.876], [-7.444, 7.584, 21.853], [-0.847, 1.066, 22.606], [-3.852, 3.183, 22.589], [-6.819, 5.313, 22.612], [0.88, 6.72, 23.321], [-2.103, 8.848, 23.326], [-5.06, 10.971, 23.334], [1.528, 4.461, 24.114], [-1.465, 6.573, 24.108], [-4.434, 8.722, 24.203], [-0.873, 4.213, 24.082], [-3.889, 6.358, 24.148], [-6.824, 8.471, 24.094], [-2.233, 2.285, 24.131], [-5.214, 4.414, 24.163], [-8.185, 6.54, 24.163]]}}, {"contact_face": "(001)", "contact_strains_percent": [6.1, -2.3], "area_angstrom2": 57.0, "formula": "Cd11Ge34Ni36Te24Zn11", "electron_barrier_eV": 0.73, "hole_barrier_eV": 0.75, "interface_energy_J_per_m2": 1.13, "rough_electron_barriers_at_the_semiconductors_upper_and_lower_faces_from_the_field_in_its_middle_eV": [0.81, 0.64], "k_mesh": [4, 4, 1], "largest_force_eV_per_angstrom": 0.053, "relaxation_settled": true, "thickest_mixed_layer_angstrom": 0.0, "contact_atoms": 70, "contact_atoms_over_3.6_angstrom_from_the_semiconductors": 49, "structure_from_the_learned_potential": {"lattice_angstrom": [[0.0, 6.376, 0.0], [-8.936, 0.0, 0.0], [1.349, 2.028, 42.464]], "species": ["Ge", "Ge", "Ge", "Ge", "Ge", "Ge", "Ni", "Ni", "Ni", "Ni", "Ni", "Ni", "Ge", "Ge", "Te", "Zn", "Te", "Te", "Cd", "Te", "Cd", "Zn", "Te", "Zn", "Te", "Te", "Cd", "Te", "Cd", "Zn", "Te", "Zn", "Te", "Te", "Cd", "Te", "Cd", "Zn", "Te", "Zn", "Te", "Te", "Cd", "Te", "Cd", "Zn", "Te", "Zn", "Te", "Te", "Cd", "Te", "Cd", "Zn", "Te", "Zn", "Te", "Te", "Cd", "Te", "Ge", "Ge", "Ni", "Ni", "Ni", "Ni", "Ni", "Ni", "Ge", "Ge", "Ge", "Ge", "Ge", "Ge", "Ni", "Ni", "Ni", "Ni", "Ni", "Ni", "Ge", "Ge", "Ge", "Ge", "Ge", "Ge", "Ni", "Ni", "Ni", "Ni", "Ni", "Ni", "Ge", "Ge", "Ge", "Ge", "Ge", "Ge", "Ni", "Ni", "Ni", "Ni", "Ni", "Ni", "Ge", "Ge", "Ge", "Ge", "Ge", "Ge", "Ni", "Ni", "Ni", "Ni", "Ni", "Ni"], "cartesian_positions_angstrom": [[-1.161, 2.012, -16.106], [-7.074, 4.09, -16.064], [-4.156, 6.321, -15.997], [-7.416, 1.36, -14.98], [-4.412, 3.518, -14.869], [-1.462, 5.529, -14.867], [-8.01, 5.441, -14.377], [-2.108, 3.245, -14.331], [-5.062, 1.236, -14.207], [-0.578, 1.181, -13.921], [-3.573, 5.496, -13.834], [-6.606, 3.29, -13.792], [-8.91, 3.468, -13.446], [-5.86, 5.516, -13.323], [-2.701, 1.322, -12.628], [-8.389, 0.028, -12.102], [-6.248, 1.718, -11.823], [-4.417, 5.094, -10.155], [-2.458, 3.092, -10.226], [-0.085, 4.878, -10.036], [-6.6, 3.508, -9.586], [-4.403, -0.032, -7.83], [-6.704, 1.396, -7.76], [-8.996, 0.002, -7.81], [-2.234, 1.518, -7.878], [-4.468, 4.912, -5.585], [-6.702, 3.188, -5.585], [-8.936, 4.912, -5.585], [-2.234, 3.188, -5.585], [-4.468, 0.0, -3.351], [-6.702, 1.464, -3.351], [-8.936, 0.0, -3.351], [-2.234, 1.464, -3.351], [-4.468, 4.912, -1.117], [-6.702, 3.188, -1.117], [-8.936, 4.912, -1.117], [-2.234, 3.188, -1.117], [-4.468, 0.0, 1.117], [-6.702, 1.464, 1.117], [-8.936, 0.0, 1.117], [-2.234, 1.464, 1.117], [-4.468, 4.912, 3.351], [-6.702, 3.188, 3.351], [-8.936, 4.912, 3.351], [-2.234, 3.188, 3.351], [-4.468, 0.0, 5.585], [-6.702, 1.464, 5.585], [-8.936, 0.0, 5.585], [-2.234, 1.464, 5.585], [-4.492, 4.912, 7.822], [-6.671, 3.116, 7.898], [-8.904, 4.861, 7.728], [-2.257, 3.185, 7.834], [-8.759, 0.093, 9.813], [-2.218, 1.314, 9.974], [-4.565, 6.318, 10.09], [-6.658, 1.582, 10.314], [-8.591, 4.704, 11.769], [-2.175, 3.025, 12.161], [-4.567, 4.651, 12.223], [-7.252, 1.914, 13.31], [-1.281, 6.051, 13.492], [-6.767, 4.23, 13.692], [-3.607, 6.274, 13.925], [-0.657, 1.943, 14.049], [-8.078, -0.023, 14.442], [-5.211, 1.995, 14.456], [-2.104, 4.092, 14.618], [-5.755, 6.128, 14.916], [-2.882, 1.871, 14.944], [-8.714, 3.969, 15.012], [-6.076, 3.436, 16.003], [-3.097, 5.518, 16.136], [-0.06, 1.22, 16.214], [-6.655, 1.091, 16.699], [-3.723, 3.199, 16.668], [-0.709, 5.315, 16.712], [-5.206, 5.335, 17.225], [-2.199, 1.078, 17.264], [-8.134, 3.228, 17.275], [-7.543, 5.534, 17.853], [-4.57, 1.272, 17.845], [-1.616, 3.388, 17.842], [-7.221, 1.897, 18.968], [-4.265, 4.02, 18.938], [-1.278, 6.144, 18.973], [-0.661, 2.084, 19.544], [-6.622, 4.21, 19.554], [-3.645, 6.329, 19.545], [-8.104, 6.34, 20.124], [-5.122, 2.085, 20.124], [-2.163, 4.206, 20.115], [-5.743, 6.147, 20.705], [-2.763, 1.891, 20.703], [-8.73, 4.022, 20.704], [-0.108, 1.273, 21.819], [-6.061, 3.396, 21.818], [-3.087, 5.52, 21.817], [-6.673, 1.088, 22.408], [-3.694, 3.206, 22.401], [-0.727, 5.329, 22.413], [-5.187, 5.334, 22.968], [-2.206, 1.082, 22.975], [-8.166, 3.211, 22.972], [-7.559, 5.528, 23.549], [-4.565, 1.266, 23.56], [-1.599, 3.385, 23.581], [-7.256, 1.889, 24.676], [-4.241, 4.029, 24.668], [-1.272, 6.151, 24.684], [-0.69, 2.066, 25.31], [-6.606, 4.197, 25.204], [-3.616, 6.364, 25.289], [-8.094, 6.327, 25.847], [-5.137, 2.062, 25.82], [-2.166, 4.234, 25.855]]}, "structure_relaxed_in_r2scan": {"lattice_angstrom": [[0.0, 6.376, 0.0], [-8.936, 0.0, 0.0], [1.339, 2.032, 42.437]], "species": ["Ge", "Ge", "Ge", "Ge", "Ge", "Ge", "Ni", "Ni", "Ni", "Ni", "Ni", "Ni", "Ge", "Ge", "Te", "Zn", "Te", "Te", "Cd", "Te", "Cd", "Zn", "Te", "Zn", "Te", "Te", "Cd", "Te", "Cd", "Zn", "Te", "Zn", "Te", "Te", "Cd", "Te", "Cd", "Zn", "Te", "Zn", "Te", "Te", "Cd", "Te", "Cd", "Zn", "Te", "Zn", "Te", "Te", "Cd", "Te", "Cd", "Zn", "Te", "Zn", "Te", "Te", "Cd", "Te", "Ge", "Ge", "Ni", "Ni", "Ni", "Ni", "Ni", "Ni", "Ge", "Ge", "Ge", "Ge", "Ge", "Ge", "Ni", "Ni", "Ni", "Ni", "Ni", "Ni", "Ge", "Ge", "Ge", "Ge", "Ge", "Ge", "Ni", "Ni", "Ni", "Ni", "Ni", "Ni", "Ge", "Ge", "Ge", "Ge", "Ge", "Ge", "Ni", "Ni", "Ni", "Ni", "Ni", "Ni", "Ge", "Ge", "Ge", "Ge", "Ge", "Ge", "Ni", "Ni", "Ni", "Ni", "Ni", "Ni"], "cartesian_positions_angstrom": [[-1.141, 1.984, -16.092], [-7.069, 4.074, -16.063], [-4.125, 6.288, -15.992], [-7.405, 1.402, -15.013], [-4.43, 3.52, -14.882], [-1.467, 5.539, -14.846], [-7.997, 5.466, -14.413], [-2.128, 3.196, -14.354], [-5.068, 1.226, -14.23], [-0.531, 1.2, -13.925], [-3.58, 5.484, -13.823], [-6.614, 3.29, -13.783], [-8.956, 3.536, -13.452], [-5.874, 5.522, -13.367], [-2.631, 1.304, -12.602], [-8.416, 0.029, -12.11], [-6.24, 1.695, -11.843], [-4.415, 5.089, -10.158], [-2.443, 3.106, -10.231], [-0.092, 4.883, -10.038], [-6.616, 3.523, -9.595], [-4.398, -0.032, -7.835], [-6.695, 1.407, -7.768], [-8.986, 0.008, -7.813], [-2.232, 1.519, -7.875], [-4.468, 4.912, -5.585], [-6.702, 3.188, -5.585], [-8.936, 4.912, -5.585], [-2.234, 3.188, -5.585], [-4.468, 0.0, -3.351], [-6.702, 1.464, -3.351], [-8.936, 0.0, -3.351], [-2.234, 1.464, -3.351], [-4.468, 4.912, -1.117], [-6.702, 3.188, -1.117], [-8.936, 4.912, -1.117], [-2.234, 3.188, -1.117], [-4.468, 0.0, 1.117], [-6.702, 1.464, 1.117], [-8.936, 0.0, 1.117], [-2.234, 1.464, 1.117], [-4.468, 4.912, 3.351], [-6.702, 3.188, 3.351], [-8.936, 4.912, 3.351], [-2.234, 3.188, 3.351], [-4.468, 0.0, 5.585], [-6.702, 1.464, 5.585], [-8.936, 0.0, 5.585], [-2.234, 1.464, 5.585], [-4.494, 4.898, 7.818], [-6.676, 3.114, 7.899], [-8.916, 4.847, 7.719], [-2.265, 3.173, 7.854], [-8.774, 0.063, 9.825], [-2.238, 1.298, 9.989], [-4.585, 6.316, 10.087], [-6.678, 1.564, 10.292], [-8.644, 4.599, 11.731], [-2.222, 3.01, 12.192], [-4.598, 4.666, 12.243], [-7.196, 1.876, 13.372], [-1.235, 6.016, 13.524], [-6.763, 4.233, 13.703], [-3.582, 6.276, 13.906], [-0.639, 1.937, 14.053], [-8.092, -0.021, 14.528], [-5.184, 1.995, 14.523], [-2.075, 4.103, 14.67], [-5.75, 6.132, 14.914], [-2.856, 1.863, 14.956], [-8.681, 3.947, 15.036], [-6.078, 3.46, 16.011], [-3.102, 5.556, 16.136], [-0.05, 1.254, 16.246], [-6.643, 1.093, 16.703], [-3.696, 3.216, 16.66], [-0.698, 5.326, 16.685], [-5.186, 5.34, 17.244], [-2.184, 1.089, 17.289], [-8.138, 3.237, 17.316], [-7.546, 5.57, 17.868], [-4.585, 1.319, 17.854], [-1.624, 3.448, 17.862], [-7.196, 1.876, 18.965], [-4.258, 4.002, 18.927], [-1.268, 6.11, 18.97], [-0.668, 2.097, 19.504], [-6.633, 4.224, 19.54], [-3.657, 6.35, 19.513], [-8.114, 6.354, 20.156], [-5.128, 2.104, 20.158], [-2.183, 4.211, 20.154], [-5.728, 6.132, 20.711], [-2.746, 1.869, 20.702], [-8.72, 4.0, 20.704], [-0.128, 1.318, 21.806], [-6.078, 3.438, 21.817], [-3.107, 5.569, 21.802], [-6.672, 1.089, 22.379], [-3.684, 3.218, 22.35], [-0.725, 5.333, 22.363], [-5.176, 5.346, 22.982], [-2.197, 1.085, 22.992], [-8.165, 3.21, 23.0], [-7.583, 5.567, 23.543], [-4.573, 1.314, 23.541], [-1.616, 3.429, 23.569], [-7.242, 1.853, 24.654], [-4.232, 3.998, 24.627], [-1.27, 6.136, 24.669], [-0.68, 2.094, 25.258], [-6.616, 4.204, 25.145], [-3.643, 6.37, 25.228], [-8.127, 6.323, 25.865], [-5.134, 2.075, 25.815], [-2.193, 4.23, 25.838]]}}], "notes_on_the_results": {"notes": ["the search could add or remove atoms at the chemical potentials given, as if from a reservoir, and the interface energy includes what that gained; had the two crystals been their only source, with pure elements left over or the alloy's proportions shifted, the same cells would give 1.23 J/m², or less if those elements reacted in turn"]}, "run_times": ["structure search with the learned potential PET-MAD, 2 runs (116 to 174 atoms): 537 to 723 s each on 16 vCPUs (AMD EPYC, Intel Xeon).", "r²SCAN relaxation in our DFT code (174 atoms): 448 s on 60 vCPUs (AMD EPYC).", "r²SCAN single point in our DFT code (174 atoms): 706 s on 60 vCPUs (AMD EPYC).", "r²SCAN relaxation in our DFT code (116 atoms): 153 s on 16 vCPUs (AMD EPYC).", "r²SCAN single point in our DFT code (116 atoms): 210 s on 16 vCPUs (AMD EPYC)."]}